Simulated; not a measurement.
{"material": "amorphous SiO₂/largely crystalline HfO₂ with an oxide layer of 75% Sn and 25% Al", "family": "dipole layers between amorphous silica and largely crystalline hafnia", "design": {"dopant": "Sn", "codopant": "Al", "share": 25}, "added_cations_1e14_per_cm2": {"Al": 1.81, "Sn": 5.44}, "method": "Learned potentials made this structure. NEP89 quenched the two films, and PET-MAD relaxed them, and then, with every mass set to 25 u, melted the middle of the stack at 5000 K, held it at 3200 K for 4.5 ps, cooled it to 1400 K in 9 ps and then to 100 K, and relaxed it. r²SCAN at 500 eV (PAW, Γ point, dipole correction) then relaxed it for up to 12 steps, towards 0.12 eV/Å. Atoms tagged 0 stayed where the potentials put them, and those tagged 2 moved as one body. The undoped stacks' and crystalline oxides' values were calculated beforehand in the DFT code, with the same PAW files. A threshold shift is the vacuum step of a blank, which is the same stack with a layer of HfO₂, less this stack's.", "check_against_measurements": "This method missed its check: for six elements, differences between mean shifts were 0.32 V off, where 0.25 was allowed and predicting no change gives 0.44. That supports a large change's direction, and not its size. The other quantities are unchecked. Measured with Al alone, in other stacks: +40 mV for each 10¹⁴/cm² (Suarez-Segovia et al., IEEE Electron Device Letters), and +0.12 V for 0.56 nm of its oxide (Zheng et al., IEEE Transactions on Electron Devices, 2022). No measured shift was compared for Sn.", "limits": "There is no silicon channel, gate metal or fixed charge, and the layer was put at the interface by hand. The potentials have no explicit long-range electrostatics. PET-MAD's energies favour large dipoles more than r²SCAN's do, so it probably exaggerates differences between layers. The slab's free faces can set its gap. The melt's height is fixed by an assumed volume for each oxide, which the added thickness mostly repeats.", "note": "This is one small glass. Its step scatters from glass to glass by 0.6 to 1.2 V, depending on the layer, so only the mean of many is a prediction. A state's shares are as the DFT code divides it among the atoms, and another division would give other shares.", "zero_of_the_shifts": "The blank only adds HfO₂ to HfO₂, which should shift nothing, yet its vacuum step lies 0.26 ± 0.05 V from that of the stack with no layer, for an unknown cause. So the zero of these shifts is unsure by about that much, and those from the blank were mostly more negative than the measured ones.", "threshold_shift_of_all_cells_V": {"mean": 0.015, "standard_error": 0.067, "cells": 117, "mean_from_the_stack_with_no_layer": 0.282}, "r2SCAN": {"vacuum_step_hafnia_less_silica_eV": -0.199, "slab_gap_eV": 2.519, "highest_filled_state_shares": {"O": 0.95, "Si": 0.0, "Hf": 0.05, "Al": 0.0, "Sn": 0.0}, "lowest_empty_state_shares": {"O": 0.58, "Si": 0.03, "Hf": 0.05, "Al": 0.01, "Sn": 0.33}, "threshold_shift_V": -1.385, "largest_force_left_eV_per_angstrom": 0.116, "dopants": {"Al": {"effective_coordination_number": 3.88, "oxygen_bond_angstrom": 1.794, "share_of_its_oxygens_on_Si": 0.25, "share_of_its_oxygens_on_Hf": 0.5}, "Sn": {"effective_coordination_number": 4.97, "oxygen_bond_angstrom": 2.035, "share_of_its_oxygens_on_Si": 0.32, "share_of_its_oxygens_on_Hf": 0.64}}, "Si_O_Si_bridges": 42, "oxygens_on_one_Si": 12, "O_O_bonds": 0}, "structure_from_the_learned_potentials": {"cell_angstrom": [10.5, 10.5, 29.0], "elements": "O O Si O O O O Si O O O Si O O O Si O Si Si O O O O O O O Si O Si Si O O O Si O O Si O Si O Si O O O O Si O O Si O Si O O O O Si O O Si O O Si Si O O Si Si O Si Si O O O Hf O Hf O Hf Hf Hf Hf Hf O O O O O Hf O O O O O O O Hf O Hf O Hf O Hf O O Hf O Hf O Hf O O O Hf O O O O Hf O O O O O Hf O Hf Hf O O O Hf O Hf O O O O Hf O Hf O O O O O O O O O Al O O O O Sn O Sn O Sn O Al Sn Sn O Sn O O", "tags": "01110110011110011111010011011001010100000110011000001100011110110000110111122212122222121112121122212221112212111122212212121121121111112222212111111111111111111111111", "positions_angstrom": [[8.967, 6.445, 8.176], [0.147, 2.655, 13.547], [4.315, 8.226, 15.006], [5.093, 6.297, 9.992], [9.405, 0.626, 8.062], [5.128, 6.186, 12.597], [6.474, 5.094, 17.233], [9.169, 3.607, 6.307], [5.308, 5.463, 5.348], [9.396, 0.531, 13.056], [7.046, 9.689, 12.586], [7.556, 9.428, 10.989], [0.657, 0.476, 9.925], [7.286, 8.563, 7.94], [1.901, 3.538, 7.589], [9.104, 2.162, 13.147], [6.458, 10.066, 10.014], [2.05, 4.371, 8.95], [9.828, 10.283, 9.374], [2.841, 9.684, 9.824], [4.008, 9.13, 7.429], [3.633, 4.634, 8.908], [6.119, 5.39, 7.781], [0.86, 5.498, 8.849], [2.831, 1.588, 10.898], [8.866, 4.564, 10.075], [3.455, 10.267, 8.424], [6.718, 4.617, 11.382], [1.992, 0.208, 10.791], [6.698, 5.622, 6.229], [3.082, 10.198, 5.267], [8.56, 2.716, 11.772], [2.336, 0.606, 7.6], [5.515, 10.337, 13.041], [7.866, 4.524, 5.882], [8.181, 2.429, 14.406], [9.377, 0.523, 6.435], [7.292, 7.122, 5.873], [1.704, 3.716, 5.986], [3.676, 7.601, 5.133], [1.979, 0.696, 6.005], [9.238, 8.3, 14.121], [1.618, 10.146, 12.261], [3.804, 6.419, 7.313], [4.608, 0.813, 8.947], [2.873, 3.126, 11.423], [6.678, 2.34, 10.044], [8.884, 2.026, 5.983], [8.414, 7.812, 8.85], [9.402, 3.874, 7.892], [4.685, 5.792, 8.504], [0.396, 0.261, 5.858], [4.75, 8.98, 13.599], [5.13, 0.744, 11.726], [2.661, 4.949, 5.423], [9.754, 5.168, 8.797], [0.123, 4.007, 5.625], [5.474, 6.912, 15.445], [7.709, 3.539, 10.684], [4.272, 3.955, 11.245], [7.836, 7.907, 10.41], [7.172, 8.71, 6.306], [6.369, 6.633, 16.903], [1.762, 3.79, 10.429], [8.358, 9.813, 5.937], [4.127, 9.036, 5.812], [3.829, 6.07, 5.73], [2.122, 2.226, 5.429], [5.224, 5.266, 11.269], [5.695, 0.981, 10.16], [5.762, 9.239, 5.64], [9.793, 8.722, 8.894], [0.368, 5.51, 14.948], [3.678, 2.701, 14.67], [5.533, 2.86, 18.813], [3.871, 9.49, 22.332], [0.369, 5.608, 23.812], [2.118, 1.653, 23.436], [0.234, 8.526, 18.474], [7.366, 4.246, 22.342], [7.384, 3.514, 18.441], [2.119, 6.905, 23.44], [9.109, 5.656, 21.861], [7.371, 8.054, 23.867], [9.107, 0.405, 21.849], [0.369, 8.051, 23.863], [7.368, 9.758, 20.135], [0.368, 4.242, 22.338], [3.981, 9.859, 20.127], [2.051, 9.519, 18.329], [9.126, 2.116, 18.163], [5.622, 8.375, 22.051], [4.24, 2.121, 16.595], [2.118, 5.655, 21.857], [8.019, 5.598, 14.442], [9.306, 6.827, 15.327], [7.366, 2.801, 23.865], [7.368, 9.492, 22.332], [9.115, 3.129, 22.049], [9.264, 5.779, 19.779], [9.118, 8.375, 22.048], [0.367, 9.491, 22.334], [7.363, 0.359, 23.806], [0.387, 4.476, 20.156], [2.035, 0.581, 19.727], [7.442, 1.87, 19.953], [9.114, 1.655, 23.434], [5.617, 3.129, 22.051], [9.125, 0.738, 19.797], [5.62, 5.658, 21.859], [3.582, 4.38, 20.023], [10.487, 2.981, 16.247], [0.344, 3.274, 18.432], [5.299, 3.759, 14.338], [3.87, 0.356, 23.805], [2.12, 3.126, 22.046], [0.369, 2.799, 23.858], [7.475, 8.928, 18.316], [5.616, 0.406, 21.847], [3.869, 8.05, 23.863], [7.602, 4.609, 20.141], [2.119, 8.376, 22.048], [0.594, 6.977, 19.633], [5.62, 6.905, 23.445], [3.694, 1.738, 19.947], [3.932, 8.545, 18.562], [5.616, 1.652, 23.435], [2.474, 1.074, 14.791], [8.729, 7.588, 19.062], [0.36, 0.358, 23.805], [5.588, 1.002, 19.873], [0.271, 9.754, 20.199], [2.379, 5.931, 19.69], [5.815, 10.367, 18.137], [7.776, 7.434, 16.606], [9.197, 9.974, 18.077], [7.365, 5.609, 23.823], [9.117, 6.906, 23.444], [3.865, 2.798, 23.865], [3.869, 4.242, 22.339], [2.116, 0.403, 21.852], [2.446, 4.162, 15.374], [3.868, 5.608, 23.814], [3.681, 7.331, 20.057], [7.52, 10.304, 15.647], [2.949, 7.385, 14.943], [1.943, 4.634, 17.902], [7.048, 2.152, 16.791], [5.797, 7.614, 18.079], [8.685, 9.904, 14.345], [4.508, 9.293, 16.214], [0.329, 1.801, 19.98], [5.342, 0.933, 14.244], [2.606, 3.145, 12.981], [1.953, 6.11, 16.215], [10.096, 0.156, 15.374], [5.701, 0.69, 16.252], [1.946, 1.995, 18.155], [3.606, 3.122, 18.408], [2.909, 6.933, 17.759], [0.743, 3.772, 14.877], [0.906, 0.606, 13.835], [6.16, 5.41, 14.076], [8.85, 10.328, 10.667], [8.896, 1.667, 16.157], [9.235, 4.692, 18.092], [0.3, 7.393, 16.732]]}, "structure_after_r2SCAN": {"cell_angstrom": [10.5, 10.5, 29.0], "elements": "O O Si O O O O Si O O O Si O O O Si O Si Si O O O O O O O Si O Si Si O O O Si O O Si O Si O Si O O O O Si O O Si O Si O O O O Si O O Si O O Si Si O O Si Si O Si Si O O O Hf O Hf O Hf Hf Hf Hf Hf O O O O O Hf O O O O O O O Hf O Hf O Hf O Hf O O Hf O Hf O Hf O O O Hf O O O O Hf O O O O O Hf O Hf Hf O O O Hf O Hf O O O O Hf O Hf O O O O O O O O O Al O O O O Sn O Sn O Sn O Al Sn Sn O Sn O O", "tags": "01110110011110011111010011011001010100000110011000001100011110110000110111122212122222121112121122212221112212111122212212121121121111112222212111111111111111111111111", "positions_angstrom": [[8.967, 6.445, 8.176], [0.254, 2.721, 13.482], [4.502, 8.28, 14.927], [5.077, 6.323, 9.983], [9.405, 0.626, 8.062], [5.227, 6.228, 12.598], [6.684, 5.215, 17.064], [9.169, 3.607, 6.307], [5.308, 5.463, 5.348], [9.494, 0.58, 13.076], [7.112, 9.715, 12.514], [7.602, 9.45, 10.953], [0.701, 0.456, 9.898], [7.286, 8.563, 7.94], [1.901, 3.538, 7.589], [9.193, 2.202, 13.184], [6.529, 10.103, 9.953], [2.051, 4.374, 8.953], [9.865, 10.274, 9.356], [2.87, 9.672, 9.824], [4.008, 9.13, 7.429], [3.64, 4.624, 8.894], [6.119, 5.39, 7.781], [0.86, 5.498, 8.849], [2.875, 1.625, 10.79], [8.905, 4.547, 10.087], [3.455, 10.267, 8.424], [6.74, 4.645, 11.337], [2.045, 0.235, 10.762], [6.698, 5.622, 6.229], [3.082, 10.198, 5.267], [8.528, 2.751, 11.855], [2.336, 0.606, 7.6], [5.625, 10.372, 12.972], [7.866, 4.524, 5.882], [8.373, 2.446, 14.517], [9.377, 0.523, 6.435], [7.292, 7.122, 5.873], [1.704, 3.716, 5.986], [3.676, 7.601, 5.133], [1.979, 0.696, 6.005], [9.466, 8.36, 14.041], [1.724, 10.226, 12.256], [3.804, 6.419, 7.313], [4.608, 0.813, 8.947], [2.917, 3.132, 11.394], [6.723, 2.355, 10.018], [8.884, 2.026, 5.983], [8.414, 7.812, 8.85], [9.402, 3.874, 7.892], [4.685, 5.792, 8.504], [0.396, 0.261, 5.858], [4.85, 9.039, 13.512], [5.174, 0.769, 11.675], [2.661, 4.949, 5.423], [9.754, 5.168, 8.797], [0.123, 4.007, 5.625], [5.712, 7.031, 15.344], [7.734, 3.541, 10.701], [4.284, 4.011, 11.251], [7.852, 7.914, 10.4], [7.172, 8.71, 6.306], [6.624, 6.775, 16.791], [1.778, 3.819, 10.445], [8.358, 9.813, 5.937], [4.127, 9.036, 5.812], [3.829, 6.07, 5.73], [2.122, 2.226, 5.429], [5.252, 5.31, 11.272], [5.736, 0.996, 10.12], [5.762, 9.239, 5.64], [9.802, 8.717, 8.867], [0.614, 5.568, 14.849], [3.879, 2.749, 14.631], [5.827, 3.075, 18.667], [4.17, 9.746, 22.175], [0.668, 5.865, 23.655], [2.417, 1.91, 23.278], [0.529, 8.786, 18.288], [7.665, 4.502, 22.185], [7.674, 3.742, 18.345], [2.418, 7.162, 23.283], [9.408, 5.912, 21.703], [7.67, 8.31, 23.71], [9.406, 0.662, 21.692], [0.668, 8.308, 23.706], [7.673, 10.004, 19.92], [0.668, 4.499, 22.18], [4.235, 10.106, 19.987], [2.339, 9.771, 18.162], [9.407, 2.446, 18.136], [5.921, 8.632, 21.894], [4.527, 2.212, 16.502], [2.417, 5.911, 21.7], [8.222, 5.675, 14.271], [9.543, 6.86, 15.209], [7.665, 3.057, 23.707], [7.667, 9.748, 22.175], [9.414, 3.386, 21.891], [9.572, 6.063, 19.61], [9.417, 8.632, 21.891], [0.667, 9.747, 22.176], [7.662, 0.615, 23.649], [0.656, 4.742, 20.012], [2.34, 0.81, 19.59], [7.71, 2.109, 19.862], [9.413, 1.911, 23.277], [5.916, 3.385, 21.894], [9.4, 0.984, 19.676], [5.919, 5.914, 21.701], [3.874, 4.644, 19.841], [10.787, 3.045, 16.157], [0.65, 3.528, 18.341], [5.51, 3.786, 14.222], [4.169, 0.612, 23.648], [2.419, 3.382, 21.888], [0.668, 3.055, 23.7], [7.768, 9.167, 18.078], [5.915, 0.662, 21.69], [4.168, 8.307, 23.705], [7.907, 4.872, 19.972], [2.418, 8.632, 21.891], [0.9, 7.236, 19.436], [5.919, 7.161, 23.288], [3.994, 1.985, 19.843], [4.236, 8.806, 18.381], [5.916, 1.908, 23.278], [2.64, 1.127, 14.813], [9.051, 7.892, 18.876], [0.66, 0.614, 23.648], [5.875, 1.206, 19.73], [0.548, 9.992, 20.019], [2.701, 6.227, 19.539], [5.947, 10.462, 18.031], [8.068, 7.484, 16.489], [9.48, 10.31, 17.868], [7.664, 5.865, 23.665], [9.416, 7.162, 23.287], [4.164, 3.054, 23.707], [4.168, 4.499, 22.182], [2.415, 0.66, 21.695], [2.703, 4.237, 15.278], [4.168, 5.864, 23.657], [4.013, 7.586, 19.895], [7.669, 10.159, 15.676], [3.162, 7.412, 14.802], [2.185, 4.909, 17.755], [7.366, 2.066, 16.85], [6.107, 7.795, 17.939], [8.898, 9.933, 14.39], [4.679, 9.362, 16.116], [0.639, 2.034, 19.845], [5.555, 0.978, 14.168], [2.679, 3.043, 12.955], [2.172, 6.255, 16.126], [10.314, 0.199, 15.359], [5.956, 0.766, 16.153], [2.265, 2.263, 18.035], [3.92, 3.344, 18.306], [3.204, 7.173, 17.594], [1.002, 3.843, 14.767], [1.075, 0.731, 13.815], [6.348, 5.463, 14.023], [8.913, 10.327, 10.66], [9.231, 1.721, 16.224], [9.533, 4.983, 17.916], [0.55, 7.564, 16.569]]}, "run_times": ["melt and quench of 2 cells with the learned potential PET-MAD, 64 runs (167 atoms): 3,048 to 6,376 s each on 4 vCPUs (AMD EPYC, Intel Xeon).", "r²SCAN relaxation, 128 runs (167 atoms): 121 to 1,069 s each on 16 vCPUs (AMD EPYC, Intel Xeon).", "HSE06 single point, 2 runs (167 atoms): 649 to 962 s each on 16 vCPUs (Intel Xeon)."]}